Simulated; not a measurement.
{"material": "Pbcn Mo₂C(010) on Pm-3m TiIr₃(111)", "family": "joints between two conductors", "design": {"substrate": "TiIr3", "film": "Mo2C", "fit": 1}, "method": "One abrupt interface between two stoichiometric slabs in vacuum, at 0 K, with the film strained to the substrate. Indices are on the axes of each space group's standard setting. Each crystal was relaxed beforehand in r²SCAN+rVV10 in VASP. The learned potential PET-MAD ranked its faces and endings, and with D3 chose the arrangement, and but for magnetic metals and some other magnets set the film's thinning and inner displacements and each slab's far face, which DFT holds as they are. r²SCAN+rVV10 in our DFT code (PAW, 480 eV, dipole correction) relaxed up to 6 Å on each side of the interface, and the same atoms of each slab alone, for up to three pairs of endings. The values are those of the pair with the highest work of separation less the cost of its two cuts, which is the potential's less what the bare slabs gain in DFT.", "check_against_measurements": {"summary": "The works were compared with published values for 30 pairs. The 6 pairs of solid elements, whose values rest on estimated surface energies, were 0.27 J/m² off (root mean square), but the 24 of a metal on a carbide, nitride or boride, mostly measured as liquid drops and then raised by 28% (the median by which the solid metals' calculated surface energies exceed their liquids' measured surface tensions), were 1.3 J/m² too high on average, and their differences hardly beat predicting none (1.15 against 1.26 J/m²). The work functions of 41 faces, nearly all of elements, were 0.31 eV off, and 0.11 eV too low on average. Works between other compounds, and the distance, are unchecked. About a fifth of the library was added after this comparison: most of its magnets, ordered alloys and semimetals, every crystal of over 24 atoms, and those with Pr, Nd or a noble gas.", "properties": {"work of separation": {"bar": "missed, with an error in a change of 1.18 J/m², against a bar of 0.45 and 1.44 for predicting no change", "least_change_taken_as_resolved": "1.45 J/m²"}, "contact potential": {"bar": "missed, with an error in a change of 0.41 eV, against a bar of 0.30 and 0.82 for predicting no change", "least_change_taken_as_resolved": "0.45 eV"}}}, "warnings": ["Nothing tests how far the two crystals would react in time, or whether this interface could be grown. Other faces, endings or oxygen contents can give very different values."], "substrate": {"formula": "TiIr3", "space_group": "Pm-3m", "lattice_lengths_A": [3.841, 3.841, 3.841], "face": "(111)", "cells_in_the_ending": 1, "outer_planes_before_relaxing": "TiIr₃, TiIr₃ at 2.2 Å", "on_the_relaxed_bare_face": "each element's outermost atom lies at a depth of 0.0 Å for Ir and 0.0 Å for Ti", "bare_work_function_eV": 5.11}, "film": {"formula": "Mo2C", "space_group": "Pbcn", "lattice_lengths_A": [4.721, 6.046, 5.207], "face": "(010)", "cells_in_the_ending": 1, "outer_planes_before_relaxing": "Mo₂C, Mo₂C at 1.5 Å", "on_the_relaxed_bare_face": "each element's outermost atom lies at a depth of 0.0 Å for C and 0.1 Å for Mo", "note": "The lattice lengths are the unstrained crystal's, and the bare levels the strained film's.", "bare_work_function_eV": 4.45}, "fit": "2 cells of Mo₂C(010) on 2 of TiIr₃(111), with [001] along [10-1], in 51.1 Å² and 96 atoms; the film is strained by +4.3% and −0.4% in the plane and −1.8% along its normal", "values": {"work_of_separation_J_per_m2": 5.0, "shortest_distance_across_A": 2.04, "contact_potential_eV": -0.66}, "standard_errors": {"work_of_separation_J_per_m2": 0.08, "contact_potential_eV": 0.13, "shortest_distance_across_A": 0.05}, "definitions": {"work_of_separation_J_per_m2": "The energy to part the interface into two relaxed slabs, with the film still strained.", "shortest_distance_across_A": "The shortest distance between an atom of the substrate and one of the film.", "contact_potential_eV": "The film's work function less the substrate's, on the bare faces that join.", "standard_errors": "Rough allowances for tied endings, a field in a slab, charge in r²SCAN's bands or a semimetal's gap on the k-mesh. They aren't statistical, and leave out the method's own error."}, "search": ["the learned potential PET-MAD, with D3's dispersion, relaxed 32 placings of 2 pairs of endings, and has a work of separation of 5.18 J/m² for this one", "TiIr₃ ends, before relaxing and in one cell of its face, in TiIr₃, TiIr₃ at 2.2 Å", "Mo₂C ends, before relaxing and in one cell of its face, in Mo₂C, Mo₂C at 1.5 Å"], "other_endings": ["in the same DFT with Mo₂C ending in another arrangement of the same planes, which ranks 0.04 J/m² behind: contact potential −0.92 eV and work of separation 4.84 J/m², with a bare work function of 4.19 eV for Mo₂C and C–Ir nearest across (its joined cell's furthest atom, of C, moved 0.31 Å)", "another pair of endings ties with the first, in this ranking or in the potential's alone, so its values could have come first"], "bonding": "shortest distance across 2.04 Å (C–Ir, the film's atom first); contacts within 1.17 times their covalent radii and 0.7 Å of both atoms' shortest: C–Ir 3.9 per nm² at 2.04–2.05 Å, Mo–Ir 11.7 per nm² at 2.53–2.66 Å, Mo–Ti 3.9 per nm² at 2.78–2.79 Å", "structure": {"cell_A": [[5.432, 0.0, 0.0], [0.0, 9.408, 0.0], [0.0, 0.0, 38.4]], "symbols": "Ti Ir Ir Ir Ti Ir Ir Ir Ti Ir Ir Ir Ti Ir Ir Ir Ti Ir Ir Ir Ti Ir Ir Ir Ti Ir Ir Ir Ti Ir Ir Ir Ti Ir Ir Ir Ti Ir Ir Ir Ti Ir Ir Ir Ti Ir Ir Ir Mo Mo C C Mo Mo Mo Mo C C Mo Mo Mo Mo C C Mo Mo Mo Mo C C Mo Mo Mo Mo C C Mo Mo Mo Mo C C Mo Mo Mo Mo C C Mo Mo Mo Mo C C Mo Mo", "substrate_atoms": 48, "positions_from_the_learned_potential_A": [[2.72, 1.57, 7.51], [4.09, 3.91, 7.41], [5.43, 1.58, 7.41], [1.34, 3.91, 7.41], [5.43, 3.14, 9.53], [4.08, 0.78, 9.58], [2.72, 3.14, 9.58], [1.36, 0.78, 9.58], [0.0, 0.0, 11.8], [1.36, 2.35, 11.8], [2.72, 0.0, 11.8], [4.07, 2.35, 11.8], [2.71, 1.57, 13.97], [4.08, 3.92, 14.02], [5.43, 1.57, 14.04], [1.37, 3.91, 14.02], [5.41, 3.16, 16.23], [4.06, 0.79, 16.27], [2.73, 3.13, 16.24], [1.35, 0.77, 16.23], [5.39, 0.01, 18.3], [1.37, 2.34, 18.42], [2.65, 9.37, 18.5], [4.06, 2.34, 18.59], [0.0, 6.27, 7.51], [1.37, 8.61, 7.41], [2.72, 6.29, 7.41], [4.06, 8.61, 7.41], [2.71, 7.84, 9.53], [1.36, 5.49, 9.58], [0.0, 7.84, 9.58], [4.07, 5.49, 9.58], [2.72, 4.7, 11.8], [4.07, 7.06, 11.8], [0.0, 4.7, 11.8], [1.36, 7.06, 11.8], [5.43, 6.27, 13.96], [1.35, 8.62, 14.02], [2.72, 6.27, 14.02], [4.07, 8.63, 14.02], [2.73, 7.83, 16.21], [1.35, 5.48, 16.21], [5.41, 7.83, 16.22], [4.08, 5.5, 16.25], [2.75, 4.65, 18.3], [4.09, 7.03, 18.59], [0.07, 4.71, 18.47], [1.38, 7.05, 18.4], [4.99, 1.39, 30.78], [3.09, 3.29, 30.78], [1.33, 2.34, 30.99], [4.04, 9.4, 29.51], [2.28, 1.17, 29.44], [0.37, 3.51, 29.44], [3.09, 3.5, 28.01], [4.98, 1.19, 28.01], [1.32, 9.4, 27.97], [4.04, 2.34, 26.49], [0.38, 3.54, 26.49], [2.27, 1.15, 26.49], [4.99, 1.15, 25.04], [3.1, 3.53, 25.04], [1.33, 2.34, 25.04], [4.03, 9.4, 23.57], [2.25, 1.2, 23.51], [0.39, 3.49, 23.51], [3.07, 3.51, 22.13], [5.0, 1.17, 22.14], [1.32, 9.4, 22.01], [4.04, 2.35, 20.64], [0.39, 3.36, 20.62], [2.26, 1.31, 20.63], [4.99, 6.1, 30.78], [3.09, 7.99, 30.78], [1.33, 7.04, 30.99], [4.04, 4.69, 29.51], [2.28, 5.88, 29.44], [0.37, 8.21, 29.44], [3.09, 8.2, 28.01], [4.98, 5.89, 28.01], [1.32, 4.69, 27.97], [4.04, 7.05, 26.49], [0.38, 8.24, 26.49], [2.27, 5.85, 26.49], [4.99, 5.86, 25.04], [3.1, 8.23, 25.04], [1.33, 7.04, 25.04], [4.04, 4.69, 23.57], [2.26, 5.9, 23.52], [0.38, 8.19, 23.52], [3.08, 8.21, 22.13], [5.01, 5.89, 22.14], [1.32, 4.69, 22.01], [4.04, 7.04, 20.63], [0.41, 8.04, 20.67], [2.25, 6.05, 20.67]], "relaxed_positions_A": [[2.72, 1.57, 7.51], [4.09, 3.91, 7.41], [5.43, 1.58, 7.41], [1.34, 3.91, 7.41], [5.43, 3.14, 9.53], [4.08, 0.78, 9.58], [2.72, 3.14, 9.58], [1.36, 0.78, 9.58], [0.0, 0.0, 11.8], [1.36, 2.35, 11.8], [2.72, 0.0, 11.8], [4.07, 2.35, 11.8], [2.71, 1.56, 13.98], [4.08, 3.91, 14.03], [5.43, 1.57, 14.03], [1.36, 3.91, 14.02], [5.43, 3.16, 16.24], [4.04, 0.78, 16.26], [2.73, 3.13, 16.23], [1.35, 0.76, 16.22], [5.38, 0.03, 18.3], [1.38, 2.34, 18.42], [2.63, 9.36, 18.51], [4.05, 2.33, 18.57], [0.0, 6.27, 7.51], [1.37, 8.61, 7.41], [2.72, 6.29, 7.41], [4.06, 8.61, 7.41], [2.71, 7.84, 9.53], [1.36, 5.49, 9.58], [0.0, 7.84, 9.58], [4.07, 5.49, 9.58], [2.72, 4.7, 11.8], [4.07, 7.06, 11.8], [0.0, 4.7, 11.8], [1.36, 7.06, 11.8], [5.43, 6.27, 13.99], [1.35, 8.62, 14.01], [2.71, 6.27, 14.02], [4.06, 8.62, 14.03], [2.73, 7.81, 16.21], [1.36, 5.48, 16.23], [5.41, 7.84, 16.23], [4.07, 5.49, 16.26], [2.76, 4.64, 18.32], [4.1, 7.03, 18.56], [0.07, 4.73, 18.49], [1.4, 7.04, 18.4], [5.0, 1.4, 30.81], [3.11, 3.29, 30.81], [1.34, 2.34, 31.03], [4.05, 9.4, 29.55], [2.29, 1.18, 29.48], [0.38, 3.51, 29.48], [3.11, 3.5, 28.04], [5.0, 1.19, 28.04], [1.34, 9.4, 28.01], [4.06, 2.35, 26.53], [0.4, 3.54, 26.53], [2.29, 1.15, 26.53], [4.99, 1.17, 25.04], [3.12, 3.52, 25.04], [1.34, 2.35, 25.07], [4.06, 9.41, 23.57], [2.27, 1.18, 23.54], [0.42, 3.52, 23.54], [3.1, 3.54, 22.1], [5.0, 1.15, 22.1], [1.33, 9.4, 22.02], [4.06, 2.34, 20.63], [0.39, 3.37, 20.6], [2.29, 1.3, 20.63], [5.0, 6.1, 30.81], [3.11, 8.0, 30.81], [1.34, 7.05, 31.03], [4.05, 4.7, 29.55], [2.29, 5.88, 29.48], [0.38, 8.22, 29.48], [3.11, 8.21, 28.04], [5.0, 5.89, 28.04], [1.34, 4.7, 28.01], [4.06, 7.05, 26.53], [0.4, 8.24, 26.53], [2.29, 5.86, 26.53], [4.98, 5.87, 25.05], [3.12, 8.23, 25.05], [1.34, 7.05, 25.08], [4.06, 4.7, 23.56], [2.26, 5.88, 23.56], [0.41, 8.21, 23.56], [3.1, 8.23, 22.13], [5.01, 5.88, 22.11], [1.34, 4.7, 22.0], [4.06, 7.07, 20.6], [0.42, 8.05, 20.66], [2.28, 6.08, 20.66]], "largest_force_eV_per_A": 0.069}, "run_times": ["structure search with the learned potential PET-MAD and D3 (96 atoms): 238 s on 16 vCPUs (AMD EPYC).", "r²SCAN+rVV10 relaxation of a slab in our DFT code, 5 runs (48 to 96 atoms): 52 to 228 s each on 16 vCPUs (AMD EPYC).", "r²SCAN+rVV10 single point of a slab in our DFT code, 5 runs (48 to 96 atoms): 26 to 238 s each on 16 vCPUs (AMD EPYC)."]}